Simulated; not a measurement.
{"formula": "TcBr4", "space_group": "P2/c", "property": "magnetic ground state among collinear orders", "method": {"name": "r²SCAN+rVV10", "program": "dft", "known_error": "On insulators without a U in our tests, it told rightly whether a magnet has a net moment or is an antiferromagnet in 124 of 135, missed measured ordered moments by 0.4 μB on average, and gave an order to 9 of 22 that really have none. Its competing phases and elements may have used any of our builds. Put on one zero, their energies agreed within 0.13 meV per atom in nine of ten, but about one magnetic run in fifty ended in another state."}, "notes": ["The moments are spins alone, and a site's is that within a sphere whose radius is about 0.4 of its atom's shortest bond. That holds only a third to three quarters of a 4d or 5d ion's spin.", "A label such as Br1 counts that element's sites, in the structure's order.", "Without a U, the gap in r²SCAN+rVV10 of a compound with moments on an open d shell can be several times too narrow."], "caution": "Some of these results are doubtful; see the notes after them.", "values": {"magnetic_order": "antiferromagnetic", "kind_of_order_is_decided_in_this_method": true, "net_moment_μB_per_formula_unit": 0.0, "site_moments_μB": {"Tc": [1.98, -1.98], "Br1": [0.03, -0.03], "Br2": [0.11, -0.11]}, "list_of_orders": [{"order": "the ground state's order (spins opposed in none of the Tc–Tc pairs at 3.81 Å, all at 6.22 Å, all at 6.43 Å and all at 7.46 Å)", "energy_meV_per_magnetic_atom": -21}, {"order": "spins opposed in half of the Tc–Tc pairs at 3.81 Å, half at 6.22 Å, all at 6.43 Å and all at 7.46 Å", "energy_meV_per_magnetic_atom": -14.9}, {"order": "spins opposed in half of the Tc–Tc pairs at 3.81 Å, half at 6.22 Å, all at 6.43 Å and none at 7.46 Å", "energy_meV_per_magnetic_atom": -14.1}, {"order": "spins opposed in half of the Tc–Tc pairs at 3.81 Å, half at 6.22 Å, none at 6.43 Å and all at 7.46 Å", "energy_meV_per_magnetic_atom": -13.5}, {"order": "spins opposed in all of the Tc–Tc pairs at 3.81 Å, all at 6.22 Å, all at 6.43 Å and none at 7.46 Å", "energy_meV_per_magnetic_atom": -12.3}, {"order": "parallel spins", "energy_meV_per_magnetic_atom": 0}]}, "structure": {"cell": {"a": 6.429, "b": 7.433, "c": 6.347, "beta": 108.59}, "sites": [["Tc", "2e", 0, 0.1417, 0.25], ["Br", "4g", 0.2331, 0.1176, 0.9959], ["Br", "4g", 0.2478, 0.3614, 0.4744]], "relaxed_in": "r²SCAN+rVV10", "starting_structure": "a calculated one from the Open Quantum Materials Database"}, "ground_state": {"method": "r²SCAN+rVV10", "program": "dft", "energy_above_hull_meV_per_atom": 0}, "notes_on_the_results": {"notes": ["By their coarse meshes of k-points, the list's energies can be several meV off.", "Spins are parallel out to 3.81 Å, and opposed in all of the Tc–Tc pairs at 6.20 Å and in none at 6.35 Å. The spins form (110) layers 1.3 to 3.4 Å apart, two up and two down.", "This is the lowest state found from 13 collinear starts. The list's distances and energies, per Tc, are from rougher runs with fewer k-points, on the structure relaxed from parallel spins. With the two compared states relaxed and with the full k-points, this state lies 22 meV per Tc below parallel spins. The list leaves out further states, from −13.2 up."]}}